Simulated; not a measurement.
{"formula": "C12H15N3O4", "space_group": "P1", "property": "relaxed structure and formation energy", "method": {"name": "r²SCAN+rVV10", "program": "dft", "known_error": "On molecular and organic crystals with hydrogen in our tests, none with a Hubbard U, it put 14 formation energies 0.1 eV per atom below their measured enthalpies, and made volumes 5% too small, on average. Its competing phases and elements may have used any of our builds. Put on one zero, their energies agreed within 0.13 meV per atom in nine of ten, but about one magnetic run in fifty ended in another state."}, "notes": ["The hull is built from a list of measured and predicted phases of these elements, in the same method. Most of those were relaxed by a learned potential and then loosely by DFT, which in a few left the potential's cell as it was.", "The formation energy leaves out zero-point energy, which matters with so much hydrogen, and in our tests those of compounds rich in N–H bonds lay 0.06 to 0.19 eV per atom below their measured enthalpies.", "The cohesive energy is relative to free atoms, and not to free molecules.", "An organic compound can lie far above the hull and still keep, since its bonds change only over high barriers.", "The groups are judged by their atoms' distances, and leave out bonds to metals.", "A label such as C1 counts that element's sites, in the structure's order.", "The formation energy is relative to graphite, H₂ molecules, O₂ molecules and N₂ molecules.", "Our list of phases has no other structure of this formula, so none was compared.", "In a crystal of molecules, the gap in r²SCAN+rVV10 was typically 35 to 45% narrower than by G₀W₀ in our tests."], "values": {"formation_energy_eV_per_atom": -0.251, "energy_above_hull_meV_per_atom": 240, "cohesive_energy_eV_per_atom": 4.76, "band_gap_eV": 3.01, "gap_is_direct": false, "least_direct_gap_eV": 3.05, "density_g_per_cm3": 1.5, "volume_Å3_per_atom": 8.63, "magnetic_order": "none", "covalent_groups_of_non_metals_per_formula_unit": {"C12H15N3O4": 1}, "dimensions_of_bonding": 0, "is_polar": true, "nearest_neighbours_Å": {"H–O": 0.98, "H–N": 1.01, "C–H": 1.08, "C–C": 1.21, "C–O": 1.24, "C–N": 1.32}, "neighbours": {"C1, C4, C21 and C24": "1 H at 1.09 Å, 1 O at 1.41 to 1.45 Å and 2 C at 1.52 to 1.53 Å", "C2 and C23": "2 H at 1.09 to 1.10 Å (107° apart), 1 O at 1.41 to 1.42 Å and 1 C at 1.52 Å (O–C–C 113 to 114°)", "C3 and C22": "2 N at 1.32 to 1.34 Å and 1 C at 1.44 Å", "C5 and C19": "3 H at 1.09 to 1.10 Å and 1 C at 1.45 Å", "C6 and C14": "2 H at 1.09 Å (109° apart) and 2 C at 1.52 to 1.53 Å (C–C–C 101 to 103°)", "C7, C9, C16 and C18": "2 C (1 at 1.21 and 1 at 1.41 to 1.45 Å) (169 to 179° apart)", "C8 and C20": "1 O at 1.24 Å and 2 N at 1.35 to 1.40 Å", "C10 and C17": "3 C at 1.37 to 1.44 Å", "C11 and C15": "1 H at 1.09 Å, 1 O at 1.40 to 1.42 Å, 1 N at 1.47 to 1.49 Å and 1 C at 1.52 to 1.53 Å", "C12 and C13": "1 H at 1.08 Å, 1 N at 1.35 Å and 1 C at 1.37 Å (N–C–C 121 to 122°)", "H1, H2, H3, H5, H6, H7, H8, H9, H10, H11, H12, H13, H14, H15, H16, H17, H18, H19, H21, H25, H26 and H27": "1 C at 1.08 to 1.10 Å", "H4": "1 O at 0.98 Å, facing 1 O at 1.73 Å (O–H···O 175°)", "H20": "1 O at 0.98 Å, facing 1 O at 1.76 Å (O–H···O 178°)", "H22": "1 N at 1.02 Å, facing 1 O at 2.07 Å (N–H···O 128°)", "H23 and H30": "1 O at 0.98 Å, facing 1 N at 1.90 to 1.94 Å (O–H···N 163 to 168°)", "H24 and H28": "1 N at 1.02 Å, facing 1 N at 2.03 to 2.14 Å (N–H···N 155 to 163°)", "H29": "1 N at 1.01 Å, facing 1 O at 1.97 Å (N–H···O 130°)", "O1, O6, O7 and O8": "1 H at 0.98 Å and 1 C at 1.41 to 1.42 Å", "O2 and O4": "1 C at 1.24 Å", "O3 and O5": "2 C at 1.40 to 1.45 Å (110° apart)", "N1 and N4": "2 C at 1.34 to 1.35 Å (121° apart)", "N2 and N3": "3 C at 1.35 to 1.49 Å", "N5 and N6": "2 H at 1.01 to 1.02 Å (116° apart) and 1 C at 1.32 to 1.33 Å"}, "lowest_mixture_of_other_formulas": [{"formula": "NH3·H2O", "space_group": "Pbca", "share_of_atoms": 0.412, "formation_energy_eV_per_atom": -0.675}, {"formula": "C", "share_of_atoms": 0.338}, {"formula": "(NH4)2CO3·H2O", "space_group": "Pnma", "share_of_atoms": 0.25, "formation_energy_eV_per_atom": -0.855, "structure_is_from": "OQMD"}], "energy_above_that_mixture_meV_per_atom": 240}, "structure": {"cell": {"a": 8.209, "b": 8.656, "c": 9.584, "alpha": 65.34, "beta": 72.3, "gamma": 87.58}, "sites": [["C", "1a", 0, 0, 0], ["C", "1a", -0.0007, 0.0641, 0.7125], ["C", "1a", 0.0648, 0.6379, 0.7029], ["C", "1a", 0.0716, 0.9665, 0.8497], ["C", "1a", 0.1425, 0.4062, 0.2255], ["C", "1a", 0.1259, 0.1455, 0.9642], ["C", "1a", 0.183, 0.4899, 0.0514], ["C", "1a", 0.1909, 0.8343, 0.4348], ["C", "1a", 0.2144, 0.5632, 0.9061], ["C", "1a", 0.2172, 0.6503, 0.7436], ["C", "1a", 0.2948, 0.0928, 0.8845], ["C", "1a", 0.3545, 0.7547, 0.619], ["C", "1a", 0.4101, 0.3349, 0.6224], ["C", "1a", 0.4796, 0.1461, 0.3083], ["C", "1a", 0.4883, 0.9597, 0.3322], ["C", "1a", 0.529, 0.5554, 0.3458], ["C", "1a", 0.5368, 0.4577, 0.5038], ["C", "1a", 0.5398, 0.6371, 0.205], ["C", "1a", 0.5536, 0.7332, 0.0363], ["C", "1a", 0.571, 0.2612, 0.809], ["C", "1a", 0.667, 0.2074, 0.2678], ["C", "1a", 0.6867, 0.4767, 0.5459], ["C", "1a", 0.7031, 0.0206, 0.5385], ["C", "1a", 0.7343, 0.0441, 0.3659], ["H", "1a", 0.0214, 0.4443, 0.2836], ["H", "1a", 0.0486, 0.8298, 0.8849], ["H", "1a", 0.0634, 0.0311, 0.6114], ["H", "1a", 0.0636, 0.8787, 0.1994], ["H", "1a", 0.0973, 0.2642, 0.8775], ["H", "1a", 0.1307, 0.2669, 0.2705], ["H", "1a", 0.1268, 0.1613, 0.0707], ["H", "1a", 0.2415, 0.4418, 0.2644], ["H", "1a", 0.2912, 0.3095, 0.605], ["H", "1a", 0.3539, 0.0094, 0.973], ["H", "1a", 0.4, 0.1528, 0.4197], ["H", "1a", 0.4273, 0.2206, 0.2113], ["H", "1a", 0.4775, 0.7691, 0.6347], ["H", "1a", 0.4305, 0.7255, 0.0161], ["H", "1a", 0.482, 0.9442, 0.2268], ["H", "1a", 0.5702, 0.04, 0.5924], ["H", "1a", 0.6475, 0.6848, 0.9597], ["H", "1a", 0.5943, 0.868, 0.9951], ["H", "1a", 0.6789, 0.3081, 0.3054], ["H", "1a", 0.695, 0.2333, 0.0456], ["H", "1a", 0.7872, 0.1198, 0.5339], ["H", "1a", 0.812, 0.6735, 0.3286], ["H", "1a", 0.8399, 0.8245, 0.5898], ["H", "1a", 0.8277, 0.5156, 0.7803], ["H", "1a", 0.8706, 0.0395, 0.3085], ["H", "1a", 0.863, 0.0189, 0.7542], ["H", "1a", 0.8681, 0.0348, 0.0155], ["H", "1a", 0.9135, 0.615, 0.474], ["H", "1a", 0.9221, 0.4652, 0.93], ["H", "1a", 0.9133, 0.2889, 0.6831], ["O", "1a", 0.0241, 0.2445, 0.6546], ["O", "1a", 0.1849, 0.9283, 0.2973], ["O", "1a", 0.2557, 0.0088, 0.7973], ["O", "1a", 0.579, 0.1717, 0.9467], ["O", "1a", 0.6433, 0.9083, 0.3617], ["O", "1a", 0.7289, 0.8548, 0.6413], ["O", "1a", 0.7569, 0.2718, 0.1002], ["O", "1a", 1.005, 0.8495, 0.1371], ["N", "1a", 0.0566, 0.7261, 0.5528], ["N", "1a", 0.3427, 0.8436, 0.4691], ["N", "1a", 0.4266, 0.236, 0.7692], ["N", "1a", 0.698, 0.3819, 0.6941], ["N", "1a", 0.8197, 0.5864, 0.4367], ["N", "1a", 0.9247, 0.5411, 0.8152]], "relaxed_in": "r²SCAN+rVV10", "before_relaxation": {"source": "a measured one from the Crystallography Open Database", "space_group": "P1", "cell": {"a": 8.391, "b": 9.07, "c": 9.73, "alpha": 64.73, "beta": 71.72, "gamma": 88.2}, "sites": [["C", "1a", 0, 0, 0], ["C", "1a", 0, 0.0598, 0.7165], ["C", "1a", 0.0514, 0.6224, 0.7078], ["C", "1a", 0.071, 0.9689, 0.8513], ["C", "1a", 0.128, 0.4071, 0.2306], ["C", "1a", 0.1286, 0.1373, 0.9657], ["C", "1a", 0.1633, 0.4889, 0.0556], ["C", "1a", 0.1824, 0.8127, 0.4409], ["C", "1a", 0.1892, 0.5567, 0.915], ["C", "1a", 0.1958, 0.6405, 0.7503], ["C", "1a", 0.2929, 0.0903, 0.8826], ["C", "1a", 0.3316, 0.7439, 0.6291], ["C", "1a", 0.4095, 0.3285, 0.621], ["C", "1a", 0.4606, 0.1199, 0.3217], ["C", "1a", 0.4726, 0.9446, 0.3433], ["C", "1a", 0.5295, 0.5476, 0.3465], ["C", "1a", 0.5342, 0.4507, 0.5054], ["C", "1a", 0.5385, 0.6258, 0.2096], ["C", "1a", 0.5478, 0.7204, 0.0418], ["C", "1a", 0.5639, 0.2549, 0.8065], ["C", "1a", 0.644, 0.1869, 0.2768], ["C", "1a", 0.6785, 0.4717, 0.5485], ["C", "1a", 0.6917, 0.0123, 0.5407], ["C", "1a", 0.7144, 0.0335, 0.3714], ["H", "1a", 0.0256, 0.4393, 0.2832], ["H", "1a", 0.0502, 0.8509, 0.8848], ["H", "1a", 0.0548, 0.0327, 0.6278], ["H", "1a", 0.0632, 0.8669, 0.1767], ["H", "1a", 0.1058, 0.2438, 0.8958], ["H", "1a", 0.1154, 0.2902, 0.2677], ["H", "1a", 0.1297, 0.1388, 0.0645], ["H", "1a", 0.22, 0.4383, 0.2553], ["H", "1a", 0.3128, 0.312, 0.5996], ["H", "1a", 0.3373, 0.0114, 0.9637], ["H", "1a", 0.3902, 0.1227, 0.4208], ["H", "1a", 0.4148, 0.1822, 0.2365], ["H", "1a", 0.429, 0.7577, 0.6507], ["H", "1a", 0.4357, 0.7361, 0.0367], ["H", "1a", 0.4793, 0.9405, 0.2426], ["H", "1a", 0.578, 0.0325, 0.588], ["H", "1a", 0.6012, 0.662, 0.9808], ["H", "1a", 0.6124, 0.8253, 0.9977], ["H", "1a", 0.648, 0.2698, 0.3155], ["H", "1a", 0.6759, 0.2299, 0.0645], ["H", "1a", 0.7701, 0.0938, 0.5336], ["H", "1a", 0.8035, 0.6486, 0.3473], ["H", "1a", 0.8137, 0.8355, 0.6027], ["H", "1a", 0.8272, 0.5133, 0.7922], ["H", "1a", 0.8347, 0.0399, 0.3134], ["H", "1a", 0.8803, 0.023, 0.7546], ["H", "1a", 0.8878, 0.0369, 0.0082], ["H", "1a", 0.8938, 0.5969, 0.4671], ["H", "1a", 0.9119, 0.4664, 0.9161], ["H", "1a", 0.9342, 0.2632, 0.6985], ["O", "1a", 0.0227, 0.2327, 0.6593], ["O", "1a", 0.1817, 0.8996, 0.3033], ["O", "1a", 0.2529, 0.0147, 0.7942], ["O", "1a", 0.571, 0.1646, 0.9419], ["O", "1a", 0.6225, 0.8977, 0.3782], ["O", "1a", 0.7187, 0.8546, 0.6432], ["O", "1a", 0.733, 0.2529, 0.1088], ["O", "1a", 0.993, 0.8542, 0.1389], ["N", "1a", 0.0473, 0.7061, 0.5579], ["N", "1a", 0.327, 0.8273, 0.4771], ["N", "1a", 0.424, 0.2302, 0.7672], ["N", "1a", 0.6897, 0.377, 0.6936], ["N", "1a", 0.807, 0.5858, 0.4417], ["N", "1a", 0.914, 0.5222, 0.8184]]}}, "measured": ["Measured at an unlisted temperature: a = 8.391 Å, b = 9.070 Å, c = 9.730 Å, α = 64.73°, β = 71.72° and γ = 88.20° (Seela et al., Acta Crystallographica C, 2007; COD 2015731). The relaxed volume is 7.0% smaller. In the measured cell, the relaxed fractional coordinates put every atom but H within 0.18 Å of its measured place, and every H within 0.39 Å. A measured place of H is often rough, above all where it was found with X-rays, which hardly see H and put it too near the atom that it is bonded to."], "notes_on_the_results": {"notes": ["DFT reaches this structure both by itself and after a learned potential has taken the relaxation's first steps. No distortion of lower symmetry was looked for, except any that an order of spins or orbitals brings, so the crystal may be unstable against one.", "Its volume ends 7% smaller than in the measured structure from which it began. The calculation leaves out thermal and zero-point expansion.", "The strongest bonds, judged by their lengths, form separate C₁₂H₁₅O₄N₃ groups, and the shortest contact between those is H–O at 1.73 Å. Between atoms other than H it is O–O at 2.71 Å.", "No moments survive from a start with parallel spins.", "The band gap is indirect, from the zone-boundary point k = (0, 0.5, 0.5) to the zone-boundary point k = (0.5, 0, 0.5). The least direct gap lies at the zone-boundary point k = (0.5, 0, 0). Here k is in the reciprocal axes of the conventional cell."]}, "run_times": {"relaxation_and_ground_state": ["The learned potential PET-MAD, first guess at the structure, which DFT may not use (68 atoms): 56 s on 4 vCPUs (Intel Xeon).", "r²SCAN+rVV10 single point, 2 runs (68 atoms, 18 k-points, spin-polarised): 25 to 48 s each on 16 vCPUs.", "r²SCAN+rVV10 relaxation, 4 runs (68 atoms): from 17 s (18 k-points, 2 steps) to 1.7 min (18 k-points, 13 steps) on 16 vCPUs, summing to 3.1 min.", "r²SCAN+rVV10 single point with band energies, 3 runs (68 atoms, 18 k-points): from 20 s (bands at 15 k-points) to 47 s (bands at 97 k-points) on 16 vCPUs (AMD EPYC), summing to 1.8 min.", "Together these used 1.7 vCPU-hours."]}}